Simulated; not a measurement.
{"formula": "Sr2(CN2)Cl2", "space_group": "C2/m", "property": "infrared spectrum", "method": {"name": "r²SCAN, from the harmonic vibrations at Γ and the Born charges", "program": "dft", "known_error": "In our tests of r²SCAN on 200 measured infrared and Raman lines of 41 crystals, half of the frequencies were within 1.6% and nine in ten within 7%, soft ones worst, but no intensity was compared with a measurement."}, "notes": ["By symmetry, the optical modes are 6Ag + 3Bg, seen in Raman spectra alone; and 3Au + 6Bu, seen in infrared spectra alone.", "Only a few kinds of bond are examined in naming a mode's motion, so it may also stretch others.", "The lines are at their harmonic, transverse frequencies. Stability away from Γ wasn't calculated. Intensities are areas, averaged over directions and for a mole of the formula as it's written. A relative one has the largest as 100, and is null where symmetry forbids the line. Brackets give the direction of the field that is absorbed. Only the main shares of the kinetic energy are given.", "The remaining notes are on the crystal's structure and ground state.", "The gap in r²SCAN is typically 20 to 30% too narrow, by our tests."], "values": {"infrared_active_lines": 9, "strongest_line_cm-1": 2038, "its_intensity_km_per_mol": 3144, "total_intensity_km_per_mol": 4389, "highest_polar_longitudinal_frequency_cm-1": 2115, "lines": [{"frequency_cm-1": 91, "symmetry": "Bg", "relative_intensity": null, "raman_active": true, "kinetic_energy": "Sr 72%, Cl 24%"}, {"frequency_cm-1": 93, "symmetry": "Ag", "relative_intensity": null, "raman_active": true, "kinetic_energy": "Sr 87%"}, {"frequency_cm-1": 134, "symmetry": "Au (∥ b)", "relative_intensity": 3, "raman_active": false, "kinetic_energy": "Cl 75%, Sr 23%"}, {"frequency_cm-1": 142, "symmetry": "Bg", "relative_intensity": null, "raman_active": true, "kinetic_energy": "Cl 76%, Sr 23%"}, {"frequency_cm-1": 149, "symmetry": "Bu (⊥ b)", "relative_intensity": 6, "raman_active": false, "kinetic_energy": "Cl 69%, Sr 30%"}, {"frequency_cm-1": 162, "symmetry": "Ag", "relative_intensity": null, "raman_active": true, "kinetic_energy": "Sr 84%, Cl 15%"}, {"frequency_cm-1": 168, "symmetry": "Bu (⊥ b)", "relative_intensity": 6, "raman_active": false, "kinetic_energy": "Cl 73%, Sr 25%"}, {"frequency_cm-1": 170, "symmetry": "Ag", "relative_intensity": null, "raman_active": true, "kinetic_energy": "Cl 84%, Sr 15%"}, {"frequency_cm-1": 191, "symmetry": "Ag", "relative_intensity": null, "raman_active": true, "kinetic_energy": "Cl 88%"}, {"frequency_cm-1": 212, "symmetry": "Bu (⊥ b)", "relative_intensity": 9, "raman_active": false, "kinetic_energy": "N 61%, C 24%", "motion": "shifts CN₂ groups"}, {"frequency_cm-1": 233, "symmetry": "Au (∥ b)", "relative_intensity": 8, "raman_active": false, "kinetic_energy": "N 55%, C 29%, Sr 15%", "motion": "shifts CN₂ groups"}, {"frequency_cm-1": 257, "symmetry": "Bu (⊥ b)", "relative_intensity": 4, "raman_active": false, "kinetic_energy": "N 56%, C 29%", "motion": "shifts CN₂ groups"}, {"frequency_cm-1": 271, "symmetry": "Ag", "relative_intensity": null, "raman_active": true, "kinetic_energy": "N 97%", "motion": "turns CN₂ groups"}, {"frequency_cm-1": 283, "symmetry": "Bg", "relative_intensity": null, "raman_active": true, "kinetic_energy": "N 95%", "motion": "turns CN₂ groups"}, {"frequency_cm-1": 677, "symmetry": "Bu (⊥ b)", "relative_intensity": 2, "raman_active": false, "kinetic_energy": "C 67%, N 33%", "motion": "bends CN₂ groups"}, {"frequency_cm-1": 679, "symmetry": "Au (∥ b)", "relative_intensity": 2, "raman_active": false, "kinetic_energy": "C 67%, N 33%", "motion": "bends CN₂ groups"}, {"frequency_cm-1": 1302, "symmetry": "Ag", "relative_intensity": null, "raman_active": true, "kinetic_energy": "N 100%", "motion": "stretches C–N symmetrically"}, {"frequency_cm-1": 2038, "symmetry": "Bu (⊥ b)", "relative_intensity": 100, "raman_active": false, "kinetic_energy": "C 71%, N 29%", "motion": "stretches C–N antisymmetrically"}]}, "structure": {"cell": {"a": 9.655, "b": 4.267, "c": 7.275, "beta": 97.98}, "sites": [["Sr", "4i", 0.3179, 0, 0.2284], ["C", "2a", 0, 0, 0], ["N", "4i", 0.1151, 0, 0.946], ["Cl", "4i", 0.37, 0, 0.6488]], "relaxed_in": "r²SCAN", "starting_structure": "a measured one from the Crystallography Open Database"}, "ground_state": {"method": "r²SCAN", "program": "dft", "energy_above_hull_meV_per_atom": 0, "magnetic_order": "none"}, "notes_on_the_results": {"notes": ["The Born charges, as means over directions and each element's atoms, are 2.45 for Sr, 1.42 for C, −1.98 for N and −1.19 for Cl. A line's dipole needn't follow from the mean Born charges, since their principal values run from −0.15 to 4.47 for C and from −3.52 to −1.17 for N."]}, "run_times": {"this_property": ["r²SCAN DFPT Γ-point phonons, permittivity and Born charges with their ground state (7 atoms, 72 k-points, further k-points of its own for the field's response): 8 s on 16 vCPUs (AMD EPYC)."]}}